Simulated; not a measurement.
{"formula": "Co2TiIn", "space_group": "P4/mmm", "property": "plasma frequency and Fermi velocity", "method": {"name": "r²SCAN", "program": "The DFT code and BoltzTraP2 26.3.1", "known_error": "In our tests on 28 metals, its plasma frequencies missed the measured ones by 13% in the median and were mostly too high, most of all in the magnets Fe and FeSn, at 1.7 and 2.6 times the measured."}, "notes": ["BoltzTraP2 interpolated the bands from 2904 irreducible k-points. The sums over the Fermi surface are at 300 K, without spin–orbit coupling. The plasma frequency is Drude's, unscreened. All electrons are taken to have one mean free path λ, which isn't calculated. Correlations that make electrons heavier are left out.", "These are the figures of the magnetic order that is given, and can change much with that order.", "The remaining notes are on the crystal's structure and ground state.", "r²SCAN puts the magnetic metals Cr, Fe and Co too low in energy beside many of their compounds, so one that has been made can seem unstable, most of all where that element is among its competing phases.", "r²SCAN can give a metal moments that are too large, or that the real one lacks, and can choose the wrong order."], "values": {"plasma_frequency_eV": 3.5, "rms_fermi_velocity_1e5_m_per_s": 3.68, "resistivity_times_mean_free_path_1e-16_ohm_m2": 16.5, "lowest_plasma_frequency_eV": 2.24, "highest_plasma_frequency_eV": 3.98, "resistivity_times_mean_free_path_along_best_axis_1e-16_ohm_m2": 13.0, "resistivity_times_mean_free_path_along_worst_axis_1e-16_ohm_m2": 36.0}, "structure": {"cell": {"a": 3.037, "c": 6.178}, "sites": [["Co", "2g", 0, 0, 0.2211], ["Ti", "1c", 0.5, 0.5, 0], ["In", "1d", 0.5, 0.5, 0.5]], "relaxed_in": "r²SCAN", "starting_structure": "a calculated one from the Open Quantum Materials Database"}, "ground_state": {"method": "r²SCAN", "program": "dft", "energy_above_hull_meV_per_atom": 40, "magnetic_order": "antiferromagnetic"}, "notes_on_the_results": {"notes": ["The plasma frequency is 3.98 eV in the ab plane and 2.24 along c, with a root mean square of 3.50. On their own k-mesh, these sums have 0.49 states per eV and atom at the Fermi level.", "The resistivity times λ is 13.0 × 10⁻¹⁶ Ω m² in the ab plane and 36.0 along c, with a harmonic mean of 16.5.", "The remaining notes are on the crystal's structure and ground state.", "The crystal lies 40 meV per atom above another structure of this formula, one from the Materials Project in space group Fm-3m."]}, "run_times": {"this_property": ["r²SCAN single point with band energies, 13 runs (8 atoms, 1,936 k-points, spin-polarised): from 23 s (bands at 84 k-points) to 36 s (bands at 726 k-points) on 16 vCPUs (AMD EPYC), summing to 6.8 min.", "BoltzTraP2, band interpolation and Boltzmann transport, 5 runs (8 atoms, 8 bands): from 6 s (84 irreducible k-points) to 76 s (2,904 irreducible k-points) on 4 vCPUs (AMD EPYC), summing to 1.8 min.", "Together these used 1.9 vCPU-hours."]}}